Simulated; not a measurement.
{"formula": "CaTe", "space_group": "Fm-3m", "property": "the elastic constants, and the bulk, shear and Young's moduli", "method": {"name": "small strains, starting from the crystal as relaxed in rVV10", "program": "VASP 6.6.1", "run_in": "rVV10", "as_run": ["VASP strained the relaxed crystal, in rVV10."], "in_general": "The cell is strained slightly along each independent direction, its atoms are relaxed, and the elastic constants are read from the stresses, in the ground state's own method and magnetic order. The moduli are Hill's means for a dense polycrystal at 0 K. They say how a perfect crystal gives at first, and nothing of when it yields or breaks. Our DFT code, VASP or ABINIT gives the forces and stresses, and our own scripts fit the constants to them. Outside our DFT code they also relax the atoms, and they correct VASP's stress for its cutoff."}, "notes": ["VASP strained the relaxed crystal, in rVV10."], "structure": {"cell": {"a": 6.403}, "sites": [["Ca", "4a", 0, 0, 0], ["Te", "4b", 0.5, 0.5, 0.5]], "relaxed_in": "rVV10", "starting_structure": "a measured one from the Crystallography Open Database"}, "values": {"bulk_modulus_in_GPa": 39, "shear_modulus_in_GPa": 25, "Young's_modulus_in_GPa": 61}, "notes_on_the_results": {"notes": ["Elastic constants in GPa (atoms relaxed under strains of about 1%): C₁₁ = 86.8, C₁₂ = 14.4, C₄₄ = 18.9.", "A polycrystal, by Hill's mean: bulk modulus 38.5 GPa, shear modulus 24.6 GPa, Young's modulus 60.8 GPa, Poisson's ratio 0.24."]}, "run_times": {"this_calculation": ["The learned potential PET-OMat, finite-difference Hessian to precondition DFT's relaxation, 2 runs (2 atoms): 1 s each on 4 vCPUs (AMD EPYC).", "VASP, rVV10 relaxation in a fixed cell for the elastic constants, 2 runs (2 atoms, 7×7×7 k-mesh, 1 step): 24 to 25 s each on 16 vCPUs (AMD EPYC).", "Together these used 13 vCPU-minutes."]}}